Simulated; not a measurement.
{"formula": "Ti3CPN", "space_group": "P-3m1", "property": "electric field gradients and quadrupole couplings", "method": {"name": "r²SCAN", "program": "dft", "known_error": "In our tests on 74 crystals, 83 quadrupole couplings of various elements lay typically 10% from the measured ones, and within 25% four times in five, though small ones can be far off."}, "notes": ["The gradients are for atoms at rest. Vzz is the tensor's principal value of largest size. A coupling is the size of eQVzz/h, for the isotope's tabulated quadrupole moment Q (Stone, IAEA, INDC(NDS)-0833, 2021). A site's number counts its element's sites in the structure's order."], "caution": "Some of these results are doubtful; see the notes after them.", "values": {"sites": {"Ti1": {"Vzz_1e21_V_per_m2": 0.82, "asymmetry": 0.0, "isotope": "49Ti", "quadrupole_coupling_size_MHz": 4.87, "highest_NQR_line_MHz": 1.04}, "Ti2": {"Vzz_1e21_V_per_m2": -0.24, "asymmetry": 0.0, "isotope": "49Ti", "quadrupole_coupling_size_MHz": 1.44, "highest_NQR_line_MHz": 0.308}, "Ti3": {"Vzz_1e21_V_per_m2": 0.01}, "Ti4": {"Vzz_1e21_V_per_m2": 0.52, "asymmetry": 0.0, "isotope": "49Ti", "quadrupole_coupling_size_MHz": 3.09, "highest_NQR_line_MHz": 0.662}, "C": {"Vzz_1e21_V_per_m2": 0.38, "asymmetry": 0.0}, "P": {"Vzz_1e21_V_per_m2": -3.37, "asymmetry": 0.0}, "N": {"Vzz_1e21_V_per_m2": 0.09, "asymmetry": 0.0, "Vzz_axis": "along c", "isotope": "14N", "quadrupole_coupling_size_MHz": 0.043, "highest_NQR_line_MHz": 0.032}}}, "structure": {"cell": {"a": 3.13, "c": 16.238}, "sites": [["Ti", "1a", 0, 0, 0], ["Ti", "1b", 0, 0, 0.5], ["Ti", "2d", "1/3", "2/3", 0.1407], ["Ti", "2d", "1/3", "2/3", 0.354], ["C", "2d", "1/3", "2/3", 0.5779], ["P", "2c", 0, 0, 0.2459], ["N", "2d", "1/3", "2/3", 0.9256]], "relaxed_in": "r²SCAN", "starting_structure": "a calculated one from the Open Quantum Materials Database"}, "ground_state": {"method": "r²SCAN", "program": "dft", "energy_above_hull_meV_per_atom": 65, "magnetic_order": "none"}, "notes_on_the_results": {"notes": ["At N, a coarser mesh of k-points changes the gradient by 14%.", "By Löwdin's projections, N's p orbital along the axis of Vzz holds 1.42 electrons, and the two across it 1.43 each on average. These counts move charge from anions to cations, so they compare only between sites with like neighbours, and to about 0.03 electron. In our tests an imbalance of under 0.2 electron followed the gradient poorly.", "At Ti1, Ti2, Ti3, Ti4, C and P, a coarser mesh of k-points may change the gradient by up to a quarter, or by 0.04 × 10²¹ V/m² where it is small.", "At Ti3 the asymmetry comes out as 0.00, and 49Ti's coupling and highest NQR line as 0.074 and 0.016 MHz. Only Vzz is given as a value, and it shows only that the gradient is near zero, since in a metal so small a one may be mostly the k-mesh's noise."]}, "run_times": {"this_property": ["r²SCAN single point with electric field gradients (12 atoms, 1,600 k-points): 9 s on 16 vCPUs (AMD EPYC).", "r²SCAN single point with electric field gradients (12 atoms, 729 k-points): 15 s on 4 vCPUs (AMD EPYC).", "r²SCAN single point (12 atoms, 729 k-points): 20 s on 4 vCPUs (AMD EPYC).", "Together these used 4.7 vCPU-minutes."]}}